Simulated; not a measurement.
{"formula": "Ba3ZnTiWO9", "space_group": "P6_3mc", "property": "orbital make-up of the electronic states", "method": {"name": "r²SCAN, with Löwdin's projections of the states", "program": "our DFT code", "known_error": "In our tests on 61 crystals, our DFT code and VASP agreed within 0.05 eV on a centre and 1 point on a share nine times in ten, but another choice of orbitals often changes a share by 10 to 60% of itself, and typically moves a centre by 0.1 eV, or by 0.3 for an early metal's d and 0.7 for a metal's p."}, "notes": ["Our DFT code projects the states on free atoms' orbitals, made orthogonal by Löwdin's method, and our own script averages over energy, so counts and shares are approximate.", "A shell's centre is the mean energy of the middle 80% of its filled states, over all its element's atoms, and its marks are the means around their 10% and 90% points. Its count includes its share of the bonds, so a formally empty shell has one too.", "What a shell has below the lowest energy that is counted, as in the 2s bands of N, O and F, is left out, so its count can be short.", "In our tests against measurement (in arXiv:1505.05245 and arXiv:2007.11150), r²SCAN put the d states of Zn and Cd 1.6 to 3.2 eV too high.", "Energies are from the valence-band top, and states are counted down to −12 eV, or −17 for Ba 5p and Zn 3d. A shell may have gaps between its marks, so its centre is a mean and needn't be a level. Weight in a distant band can pull a mark far out, and the centre too.", "The shares of the highest filled and the lowest empty state are means over any states that are degenerate with them. Those within 0.3 eV can differ, since a flatter band nearby can outweigh that state.", "The rest of the states lies in shells that aren't named, such as most elements' outer s, or in no orbital, as between the atoms. Most metals' empty p shells aren't projected on, so their neighbours' counts and shares take in part of that weight.", "The empty d shell of Ba is projected on for the shares, and not for the counts.", "The d shell of Ba is wide enough to take in part of the neighbours' states, so its weight in the filled states can be too high.", "These states are calculated without spin–orbit coupling, which would split Ba 5p and W 5d.", "The remaining notes are on the crystal's structure and ground state.", "In a wide-gap oxide of Ti, V, Nb, Ta, Mo or W, the gap in r²SCAN is typically 0 to 15% below the measured edge of absorption, by our tests."], "structure": {"cell": {"a": 5.81, "c": 14.192}, "sites": [["Ba", "2a", 0, 0, 0], ["Ba", "2b", "1/3", "2/3", 0.1476], ["Ba", "2b", "1/3", "2/3", 0.8382], ["Zn", "2a", 0, 0, 0.2413], ["Ti", "2b", "1/3", "2/3", 0.6022], ["W", "2b", "1/3", "2/3", 0.4017], ["O", "6c", 0.1717, 0.8283, 0.662], ["O", "6c", 0.1741, 0.8259, 0.3329], ["O", "6c", 0.4823, 0.5177, 0.4925]], "relaxed_in": "r²SCAN", "starting_structure": "a calculated one from the Materials Project"}, "values": {"filled_shells": {"Ba 5p": {"electrons_per_atom": 5.9, "centre_eV": -10.54, "lower_mark_eV": -10.8, "upper_mark_eV": -9.5}, "Zn 3d": {"electrons_per_atom": 10.0, "centre_eV": -4.17, "lower_mark_eV": -5.1, "upper_mark_eV": -1.8}, "Ti 3d": {"electrons_per_atom": 2.1, "centre_eV": -2.54, "lower_mark_eV": -4.3, "upper_mark_eV": -1.3}, "W 5d": {"electrons_per_atom": 3.1, "centre_eV": -4.24, "lower_mark_eV": -5.4, "upper_mark_eV": -3.2}, "O 2p": {"electrons_per_atom": 5.1, "centre_eV": -2.0, "lower_mark_eV": -4.5, "upper_mark_eV": -0.4}}, "shares_within_0.3_eV_of_the_valence_band_top_percent": {"O 2p": 93, "Zn 3d": 3, "Ba 5d": 1, "Ti 3d": 1, "the rest": 2}, "shares_within_0.3_eV_of_the_conduction_band_bottom_percent": {"W 5d": 52, "O 2p": 25, "Ti 3d": 9, "Ba 5d": 8, "the rest": 5}, "shares_of_the_highest_filled_state_percent": {"O 2p": 92, "Zn 3d": 5, "Ba 5d": 1, "the rest": 2}, "shares_of_the_lowest_empty_state_percent": {"W 5d": 41, "O 2p": 28, "Ti 3d": 16, "Ba 5d": 7, "the rest": 8}}, "ground_state": {"method": "r²SCAN", "program": "our DFT code", "energy_above_hull_meV_per_atom": 9, "magnetic_order": "none"}, "notes_on_the_results": {"notes": ["The highest energy at which Ba 5p holds most of the states is −10.19 eV, and the next band begins 4.80 eV above that."]}, "run_times": {"this_property": ["Our DFT code, r²SCAN single point with density of states, 2 runs (30 atoms, 75 k-points, 484-point k-mesh for the density of states): 63 to 73 s each on 16 vCPUs (AMD EPYC).", "Of these, the runs added for the analysis of the shells (methods run: r²SCAN) used 17 vCPU-minutes.", "Of these, the runs added for the analysis of the band edges (methods run: r²SCAN) used 19 vCPU-minutes.", "A calculation may also rest on runs that weren't added for it."]}}